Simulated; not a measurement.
{"formula": "La3PuO4Cl4", "space_group": "Pmm2", "property": "magnetic ground state among collinear orders", "method": {"name": "r²SCAN+U (U = 1 eV on Pu)", "program": "dft", "known_error": "Our tests don't give its error for the magnetic order of a compound of Np or Pu, and it can choose the wrong order, or give one to a crystal that really has none."}, "notes": ["The moments are spins alone, and a site's is that within a sphere whose radius is about 0.4 of its atom's shortest bond.", "The values with spin–orbit coupling rest on a further run, with no atom moved and the spins started along c. All the others leave it out. A small change in an actinide's spin doesn't show that the coupling matters little.", "The moments on plutonium are the spins alone, without the orbital moment, which opposes the spin and is usually as large or larger. The real moments on plutonium, and their order, may be quite different, or they may vanish. With five 5f electrons plutonium's real moment is about 1 μB at most, and with six it is zero, so a larger spin here doesn't mean a larger real moment.", "With spin–orbit coupling a gap in r²SCAN+U is usually too narrow, so it needn't be nearer the real one than the gap without."], "caution": "Some of these results are doubtful; see the notes after them.", "structure": {"cell": {"a": 4.095, "b": 8.191, "c": 6.931}, "sites": [["La", "1a", 0, 0, 0], ["La", "2h", 0.5, 0.2513, 0.3512], ["Pu", "1b", 0, 0.5, 0.0035], ["O", "1c", 0.5, 0, 0.1759], ["O", "1d", 0.5, 0.5, 0.1738], ["O", "2g", 0, 0.2537, 0.1751], ["Cl", "1a", 0, 0, 0.5439], ["Cl", "1b", 0, 0.5, 0.549], ["Cl", "2h", 0.5, 0.2515, 0.8091]], "relaxed_in": "r²SCAN+U (U = 1 eV on Pu)", "starting_structure": "a calculated one, made by putting other elements into a structure from the Materials Project or the Crystallography Open Database and relaxing it with the learned potential PET-OMat"}, "values": {"magnetic_order": "ferromagnetic", "kind_of_order_is_decided_in_this_method": false, "net_moment_μB_per_formula_unit": 5.0, "magnetisation_T": 0.25, "site_moments_μB": {"Pu": 4.41}, "with_spin_orbit": {"sizes_of_spin_moments_μB": {"Pu": 4.24}, "net_spin_moment_μB_per_formula_unit": 4.84}, "without_it_on_the_same_k_points": {"sizes_of_spin_moments_μB": {"Pu": 4.41}, "net_spin_moment_μB_per_formula_unit": 5.0}, "list_of_orders": [{"order": "parallel spins", "energy_meV_per_magnetic_atom": 0}, {"order": "spins opposed in none of the Pu–Pu pairs at 4.09 Å, none at 6.93 Å and all at 8.19 Å", "energy_meV_per_magnetic_atom": 0.1}, {"order": "spins opposed in none of the Pu–Pu pairs at 4.09 Å, all at 6.93 Å and all at 8.19 Å", "energy_meV_per_magnetic_atom": 0.2}, {"order": "spins opposed in none of the Pu–Pu pairs at 4.09 Å, all at 6.93 Å and none at 8.19 Å", "energy_meV_per_magnetic_atom": 0.3}, {"order": "spins opposed in all of the Pu–Pu pairs at 4.09 Å, none at 6.93 Å and half at 8.19 Å", "energy_meV_per_magnetic_atom": 1.4}]}, "ground_state": {"method": "r²SCAN+U", "program": "dft", "energy_above_hull_meV_per_atom": 2}, "notes_on_the_results": {"notes": ["By their coarse meshes of k-points, the list's energies can be several meV off.", "The magnetic order is undecided, since the lowest states are too close to rank with confidence. One of them has opposed spins and no net moment, and the values are for another.", "This is the lowest state found from nine collinear starts. The list's distances and energies, per Pu, are from rougher runs with fewer k-points, on the structure relaxed from parallel spins. With the full k-points, and relaxed only where that promised a gain, the best other state lies within 0.1 meV per Pu of it. In the rougher runs, an opposed order at +1.7 meV per Pu has a gap in r²SCAN+U that is 0.20 eV wider than parallel spins'. The list leaves out further states, from +1.5 up.", "An order of the f orbitals shifts atoms by up to 0.03 Å, which is averaged out in the structure that is given. Before that averaging, Pu has 4 O (3 at 2.34 and 1 at 2.39 Å).", "The electrons with a U may settle in several states, and this is the lowest that a search found in this cell. The orbitals with a U have less symmetry than the starting structure, and the atoms were free to follow. A run that starts from free atoms' orbitals, with high parallel spins, ends instead in another insulating state. That lies 8 meV per atom above the lowest state that a search of the orbitals finds, with both on a starting guess that a learned potential had relaxed and DFT hadn't."]}}